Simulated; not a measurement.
{"material": "amorphous Ti₅₀Al₂₀Te₃₀ oxide", "nominal_atomic_percent": {"Al": 6.9, "O": 65.52, "Te": 10.34, "Ti": 17.24}, "how_its_cells_were_made": "The learned potential PET-MAD-S 1.6 cooled 6 melts of about 98 atoms (starting temperature 3200 to 3600 K) at 69 to 80 K/ps, with its pressure corrected to DFT's, to 45% of their starting temperature, and then to 300 K in a few ps. VASP, in r²SCAN+rVV10 without spin, then relaxed each glass's atoms and volume at 0 K. Springs kept the hot anions from pairing. So fast a quench leaves more disorder than a real glass has, and the composition may really crystallise or unmix.", "cell": "Number 1 of 6. One cell's values scatter about the glass's.", "atoms_in_the_cell": {"Al": 6, "O": 63, "Te": 10, "Ti": 17}, "structure": {"method": "A learned potential's quench, last relaxed in r²SCAN+rVV10 by our DFT code.", "cubic_cell_side_angstrom": 10.774, "positions_angstrom": {"Al": [[1.5, 6.13, 3.42], [7.44, 6.08, 10.05], [1.15, 2.19, 5.36], [9.43, 2.11, 3.08], [4.01, 0.92, 5.0], [2.94, 8.57, 7.99]], "O": [[3.75, 10.26, 1.4], [8.69, 5.29, 0.39], [6.96, 9.4, 5.79], [1.56, 8.05, 9.07], [6.32, 0.11, 8.44], [2.89, 5.84, 7.48], [2.97, 10.31, 8.5], [3.82, 3.74, 0.9], [1.2, 9.99, 0.39], [8.25, 7.05, 8.79], [4.79, 3.54, 3.22], [5.75, 1.4, 1.26], [5.53, 5.42, 7.78], [7.56, 4.41, 9.15], [0.27, 6.33, 2.05], [2.57, 7.53, 2.96], [10.39, 2.5, 4.52], [5.36, 7.11, 5.31], [8.94, 9.87, 10.2], [9.98, 3.24, 9.59], [7.62, 1.86, 10.26], [4.54, 9.23, 7.0], [1.11, 0.4, 5.89], [6.73, 3.81, 1.4], [1.68, 3.84, 6.02], [5.5, 0.92, 6.16], [1.92, 4.43, 2.9], [9.48, 2.86, 1.51], [3.26, 10.12, 4.62], [7.41, 10.09, 2.39], [10.57, 6.4, 7.56], [7.96, 2.13, 7.32], [2.31, 1.84, 1.28], [7.76, 2.56, 3.64], [5.18, 8.78, 3.12], [7.61, 7.47, 0.5], [9.45, 8.66, 1.88], [8.71, 10.24, 7.57], [1.92, 8.51, 6.54], [8.31, 6.53, 3.01], [8.45, 0.93, 5.26], [3.26, 1.37, 6.78], [0.3, 2.11, 7.21], [1.76, 2.1, 9.19], [4.5, 1.38, 9.55], [5.64, 5.75, 10.46], [2.6, 5.94, 10.41], [0.35, 10.46, 8.56], [8.96, 4.57, 4.6], [0.34, 6.27, 4.76], [3.76, 3.88, 9.09], [10.51, 7.12, 10.44], [7.06, 4.02, 6.08], [9.76, 4.12, 6.86], [2.68, 2.04, 4.24], [5.07, 6.14, 2.54], [3.02, 5.96, 4.71], [6.16, 9.88, 0.27], [0.32, 9.14, 3.94], [9.84, 0.44, 2.73], [8.2, 6.74, 5.71], [4.16, 7.64, 8.92], [5.21, 0.91, 3.59]], "Te": [[3.36, 4.73, 6.07], [6.08, 8.07, 6.77], [0.38, 3.74, 8.21], [9.46, 0.47, 8.96], [9.97, 7.81, 8.65], [7.37, 5.61, 4.38], [9.27, 9.63, 3.55], [6.38, 3.69, 7.87], [1.98, 10.74, 1.85], [1.66, 7.53, 0.1]], "Ti": [[5.26, 4.86, 1.27], [8.6, 3.42, 0.1], [4.59, 0.3, 7.76], [9.9, 5.81, 5.89], [7.35, 0.35, 6.53], [6.15, 2.43, 2.75], [4.08, 5.88, 9.09], [3.26, 2.62, 10.17], [7.86, 9.21, 0.77], [5.45, 10.32, 2.25], [1.66, 9.56, 5.17], [6.16, 0.8, 10.28], [8.67, 2.82, 5.69], [4.23, 7.33, 3.63], [2.98, 3.12, 2.63], [9.38, 6.67, 1.53], [1.69, 0.74, 7.82]]}}, "density": {"method": "The volume that VASP's r²SCAN+rVV10 gave after the learned potential's quench.", "known_error": "It was 4% from the measured density (root mean square) in 45 oxide glasses and dense films.", "g_per_cm3": 4.33}, "thermal_conductivity": {"method": "Calculated by the harmonic theory of Allen and Feldman, in r²SCAN+rVV10 without spin, by our plane-wave PAW DFT code. That relaxed the cell's atoms again at its volume, to 0.003 eV/Å, and found its force constants by perturbation theory, at 500 eV and Γ. They were interpolated to 4×4×4 wavevectors, with the long-ranged forces of the Born charges. A mode's diffusivity sums its couplings to the others by the heat flux, and we gave that sum's delta function a Gaussian's standard deviation of 1.2 meV, which is four spacings of the lower half of the modes. The modes have Bose–Einstein statistics, and the structure is frozen at every temperature. Anharmonicity, the long free paths of sound waves, any electrons' heat and a film's interfaces are left out.", "known_error": "It usually reads low, and it failed its check on films. For about 55 bulk oxide glasses at room temperature, it gave a median 0.8 of the measured value, and 0.65 to 1.1 for eight in ten. About a quarter of those were measured as diffusivities, which we multiplied by our own heat capacities. For 19 oxide and nitride films the median was 0.8 too, but that range was 0.5 to 1.6, and it predicted the changes between one laboratory's films no better than assuming none. In–Zn and In–Ga–Zn oxides read 0.45 to 0.75, and no oxide of Hf or Zr could be checked. Other temperatures are nearly unchecked, and the cold values can be much lower still, as Si₃N₄'s was at 100 K.", "at_300_k_w_per_m_k": 0.823, "along_x_y_and_z_at_300_k_w_per_m_k": [0.835, 0.809, 0.826], "by_temperature_w_per_m_k": {"100 K": 0.389, "150 K": 0.553, "200 K": 0.672, "250 K": 0.759, "300 K": 0.823, "400 K": 0.905, "500 K": 0.952, "600 K": 0.981}}, "dielectric_response": {"method": "Perturbation theory in r²SCAN+rVV10 by our DFT code, on a shifted 2×2×2 mesh, with the ions' part from the harmonic modes at Γ. One soft mode can dominate that part in a cell.", "known_error": "These weren't themselves checked against measurements. In 356 oxide cells both constants were a median 2% above those of a method in VASP, whose static constant erred by about 25% against measured oxides. That one was 1.6 to 1.8 times too high for five of nine films with much La or Zr, and only 0.4 to 0.6 of the four highest measured constants, those of Nb₂O₅, SrTa₂O₆, LaLuO₃ and a bismuth borate.", "electronic_dielectric_constant": 4.56, "static_dielectric_constant": 18.1, "mean_born_charges_e": {"Al": 3.42, "O": -2.31, "Te": 4.26, "Ti": 4.86}}, "run_times": ["r²SCAN+rVV10 relaxation, perturbation theory with a field and Allen–Feldman sums in our DFT code (96 atoms): 480 s on 16 vCPUs (AMD EPYC)."]}